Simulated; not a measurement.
{"fragment": "SiHCl2", "formula": "SiHCl2", "covered_by": "(Cp)*, 7 in the cell, or 3.9 a nm²", "abbreviations": {"Cp": "cyclopentadienyl, C5H5"}, "face": "C54-TiSi₂(111)", "about": "Part of a network of reactions for the thermal atomic layer deposition of TiSi2 on itself. The slab was cut from the crystal at rev-vdW-DF2's lattice (a = 4.805, b = 8.267, c = 8.541 Å), and is 6.9 Å thick, with its lowest 42% of atoms held and Si outermost. In rev-vdW-DF2 it had the lowest surface energy of 26 endings of 9 low-index faces that aren't polar, each in its smallest cell, at chemical potentials midway between those of the film's equilibria with its two neighbouring solids. In rev-vdW-DF2's tests of this slab with Cl, CO and an adatom, a finer k-mesh than the energies' moved an energy of adsorption by up to 0.01 eV (1.1%), a wider cell (where the site was the same) by 0.006 eV (0.5%), and more held layers by 0.04 eV (3.5%), where the percentages are of those energies' mean size. The film is taken to be this form of the crystal, though it may grow in another, or be amorphous.", "method": "Plane-wave PAW DFT in our DFT code. rev-vdW-DF2 made the structures and vibrations, from starts that learned potentials proposed, and r²SCAN+rVV10, optB88-vdW and RPBE are single points on those structures. optB88-vdW is close kin to rev-vdW-DF2, so their agreement shows little. RPBE has no dispersion, so it binds large fragments too weakly, to the slab and to each other. A star marks what is adsorbed. Energies are electronic, with no zero-point energy unless they say so. PET-MAD ran with D3 dispersion. The slab is Ti32Si64, with its lowest 40 atoms held, in a cell of 1.82 nm² by 25 Å, with a dipole correction. Its k-mesh is 2×2 shifted for structures and 2×2 shifted for energies, which are extrapolated from a Gaussian smearing of 0.2 eV. Each energy had a search for lower electronic states. rev-vdW-DF2's also tested for a magnet, and the other methods have spin only where it found one. In a bond or a structure the slab's atoms are marked (s) and the layer's (l), and z is from the slab's highest atom under the layer alone. Atoms count as bonded within 1.22 times the sum of their covalent radii plus 0.1 Å, and hollows of different stacking aren't told apart. Wavenumbers are with the slab held still, so by the reduced mass the stretch of a bond to one of its atoms is too low, by up to about half where that atom is much the lighter. The layer is held still too, so the stretch of a heavy atom's bond to one of its light atoms can be several times too low. The layer's copies are spectators, and whatever the equation names is added to them. Every structure has that same count, which stay whole on the slab but are arranged anew, and its energy is taken against the layer alone, as its own search arranged it, which needn't be the lowest way. What is added can squeeze the spectators into the rest of a small cell, which can cost more than on a wide face at this coverage. Only a metal atom that is added, bare or in a complex, may bond to spectators, and not if one of its ligands is their like. Any other bond to one counts as another species, and so as another step. Whether such a layer would form, or last at a process's temperature, isn't tested here.", "the_layer_alone_in_rev-vdW-DF2": {"copies_by_their_bonds": {"C to 1 Si": 6, "C to 1 Si and 1 Ti; H to 1 Ti": 1}}, "known_errors": ["Against 9 binding energies of H, O and small molecules on Ru, Rh and Ir, derived from measurements, the mean absolute error was 0.33 eV (29% of the mean size) in rev-vdW-DF2, 0.49 (43%) in r²SCAN+rVV10, 0.33 (29%) in optB88-vdW and 0.29 (25%) in RPBE. In rev-vdW-DF2, all of them were too strong. RPBE's error is mostly that of NH₃ and two alkanes, which it binds too weakly or not at all. In rev-vdW-DF2, 7 differences between them of over 0.2 eV (0.61 on average) were 25% off, and 100% had the right sign. So rev-vdW-DF2 missed our pass mark (0.2 eV and 25%, with differences under 50% off and 85% right in sign). Trends between faces are barely tested. No measured case had a halogen, a precursor or a large ligand, or was on Mo or a compound.", "That check is of clean faces. Among spectators only two values were checked, water's binding among O on Ru and CO's barrier to burning among O on Rh (with 0.44 of a layer, against the measured 0.5), and the mean absolute error was 0.18 eV (20% of the mean size) in rev-vdW-DF2, 0.33 (37%) in r²SCAN+rVV10, 0.18 (21%) in optB88-vdW and 0.27 (30%) in RPBE. These are too few for a pass.", "A lower arrangement may exist. A fragment that is no step's reactant has seldom had such a start.", "Of 161 random states and tops on covered faces, a search twice as long from another seed found one lower by over 0.1 eV for 29 (18%), by 1.12 eV at most, and only a higher one for 25. It found one for 1 of the 2 that had none.", "In 14 random cases with no spin in the narrower cells, VASP's r²SCAN+rVV10 gave the saddles' heights over their two ends within 0.008 eV of this program's on average (1.0% of their mean size), and 0.04 eV at worst."], "search": "The learned potential PET-MAD relaxed 72 starts, and then 48 changes to the lowest. Some were set aside, as a spectator rose out of contact with the slab (26 starts); it bonded to a spectator (10 starts); one of the slab's atoms left its site (5 starts); it broke up (4 starts); two spectators came within bonding distance (2 starts). Another learned potential relaxed the lowest again. DFT relaxed 4 of the proposed structures.", "reaction": "2 HCl(g) + SiH4(g) → SiHCl2* + 2.5 H2(g)", "its_energy_eV": {"covered": {"rev-vdW-DF2": -1.43, "r²SCAN+rVV10": -1.41, "optB88-vdW": -1.54, "RPBE": 0.01, "range": "1.55 eV, 141% of their mean size (0.13 eV without RPBE)", "signs": "too near zero to tell"}, "clean": {"rev-vdW-DF2": -2.3, "r²SCAN+rVV10": -2.29, "optB88-vdW": -2.34, "RPBE": -1.38}}, "rise_from_the_clean_face_eV": {"rev-vdW-DF2": 0.87, "r²SCAN+rVV10": 0.88, "optB88-vdW": 0.8, "RPBE": 1.4, "range": "0.60 eV, 61% of their mean size (0.08 eV without RPBE)", "signs": "agree"}, "in_rev-vdW-DF2": {"bonded": "Si to 1 Si and 1 Ti", "bonded_on_the_clean_face": "Si to 1 Ti", "bonds_to_the_slab_Å": {"Si2–Ti(s)": [2.57], "Si2–Si(s)": [2.92]}, "own_bonds_Å": {"Cl1–Si2": 2.18, "Si2–H3": 1.49, "Si2–Cl4": 2.12}, "bader_charge_e": -0.53, "bader_charges_e": {"Cl1": -0.73, "Si2": 1.59, "H3": -0.64, "Cl4": -0.74}, "work_function_eV": {"the_layer_alone": 4.3, "with_it": 4.46}, "wavenumbers_cm-1": "79 82 95 107 128 200 261 387 447 736 794 2137", "to_the_nearest_spectators_Å": ["H3–H(l) 1.81", "Cl1–H(l) 2.54", "Cl4–H(l) 2.61"], "structure_Å": "Cl1 0.00 0.00 2.15; Si2 -2.01 0.05 1.31; H3 -2.59 -1.14 1.99; Cl4 -2.74 1.61 2.55; Ti(s) -2.26 0.50 -1.21; Si(s) -4.54 -0.07 -0.15; H(l) -1.58 -2.61 2.35; H(l) 1.62 -1.94 2.39; H(l) -4.75 2.92 1.53"}, "notes": ["Some of the clean face's values are from a cell of another width."], "run_times": ["a search for a fragment's layers with the learned potential PET-MAD (216 atoms): 9,488 s on 16 vCPUs (AMD EPYC).", "anneals by molecular dynamics, and relaxations with a learned potential, and not DFT (166 atoms): 108 s on one shared H100.", "relaxations with a learned potential, and not DFT, 2 runs (166 to 170 atoms): 3 to 4 s each on one shared H100.", "rev-vdW-DF2 relaxation of a slab in our DFT code, 8 runs (166 to 170 atoms): 291 to 891 s each on 16 vCPUs (AMD EPYC, Intel Xeon).", "rev-vdW-DF2 single point on a slab in our DFT code, with a search for lower electronic states, 3 runs (166 to 170 atoms): 70 to 577 s each on 16 vCPUs (AMD EPYC, Intel Xeon).", "a search for a fragment's poses with the learned potential PET-MAD (100 atoms): 398 s on 16 vCPUs (AMD EPYC).", "a search for a fragment's poses among spectators with the learned potential PET-MAD (170 atoms): 2,305 s on 16 vCPUs (Intel Xeon).", "r²SCAN+rVV10 single point on a slab in our DFT code, with a search for lower electronic states, 2 runs (166 to 170 atoms): 147 to 295 s each on 16 vCPUs (AMD EPYC, Intel Xeon).", "optB88-vdW single point on a slab in our DFT code, with a search for lower electronic states, 2 runs (166 to 170 atoms): 44 to 71 s each on 16 vCPUs (AMD EPYC, Intel Xeon).", "RPBE single point on a slab in our DFT code, with a search for lower electronic states, 2 runs (166 to 170 atoms): 40 to 121 s each on 16 vCPUs (AMD EPYC, Intel Xeon).", "rev-vdW-DF2 force constants of an adsorbate by finite differences in our DFT code (170 atoms): 1,915 s on 16 vCPUs (Intel Xeon)."]}